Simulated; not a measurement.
{"step": "Co(iPr-dad)2* → Co(CH3CH(CH3)NCHCNCH(CH3)CH3)(iPr-dad)* + H*", "covered_by": "CH3*, 4 in the cell, or 2.6 a nm²", "abbreviations": {"iPr-dad": "1,4-diisopropyl-1,4-diazabutadiene, C8H16N2"}, "face": "CoSi(100)", "about": "Part of a network of reactions for the thermal atomic layer deposition of CoSi on itself. The slab was cut from the crystal at rev-vdW-DF2's lattice (a = 4.419 Å), and is 7.5 Å thick, with its lowest 50% of atoms held and Co and Si outermost. In rev-vdW-DF2 it had the lowest surface energy, by only 1 to 3%, of 29 endings of 6 low-index faces that aren't polar, each in its smallest cell, at chemical potentials midway between those of the film's equilibria with its two neighbouring solids. In rev-vdW-DF2's tests of this slab with Cl, CO and an adatom, a finer k-mesh than the energies' moved an energy of adsorption by up to 0.008 eV (0.5%), a wider cell (where the site was the same) by 0.005 eV (0.3%), and more held layers by 0.01 eV (0.7%), where the percentages are of those energies' mean size. The clean slab has no moment in rev-vdW-DF2, but r²SCAN+rVV10 has a magnetic state that is 20 meV an atom lower, which isn't used.", "method": "Plane-wave PAW DFT in our DFT code. rev-vdW-DF2 made the structures and vibrations, from starts that learned potentials proposed, and r²SCAN+rVV10, optB88-vdW and RPBE are single points on those structures. optB88-vdW is close kin to rev-vdW-DF2, so their agreement shows little. RPBE has no dispersion, so it binds large fragments too weakly, to the slab and to each other. A star marks what is adsorbed. Energies are electronic, with no zero-point energy unless they say so. PET-MAD ran with D3 dispersion. The slab is Co64Si64, with its lowest 64 atoms held, in a cell of 1.56 nm² by 30 Å, with a dipole correction. Its k-mesh is 2×2 shifted for structures and 2×2 shifted for energies, which are extrapolated from a Gaussian smearing of 0.2 eV. Each energy had a search for lower electronic states. rev-vdW-DF2's also tested for a magnet, and the other methods have spin only where it found one. In a bond or a structure the slab's atoms are marked (s) and the layer's (l), and z is from the slab's highest atom under the layer alone. Atoms count as bonded within 1.22 times the sum of their covalent radii plus 0.1 Å, and hollows of different stacking aren't told apart. Wavenumbers are with the slab held still, so by the reduced mass the stretch of a bond to one of its atoms is too low, by up to about half where that atom is much the lighter. The layer is held still too, so the stretch of a heavy atom's bond to one of its light atoms can be several times too low. The layer's copies are spectators, and whatever the equation names is added to them. Every structure has that same count, which stay whole on the slab but are arranged anew, and its energy is taken against the layer alone, as its own search arranged it, which needn't be the lowest way. What is added can squeeze the spectators into the rest of a small cell, which can cost more than on a wide face at this coverage. Only a metal atom that is added, bare or in a complex, may bond to spectators, and not if one of its ligands is their like. Any other bond to one counts as another species, and so as another step. Whether such a layer would form, or last at a process's temperature, isn't tested here. Each reactant and product is at its lowest found, in a cell of its own with the whole layer. But Co(iPr-dad)2* was sought by landing the free molecule, so a lower form may lie behind a barrier. A path may pass through such a form, and the values still count from the given one.", "the_layer_alone_in_rev-vdW-DF2": {"copies_by_their_bonds": {"C to 1 Co and 1 Si; H to 1 Co": 4}}, "search": "The learned potential PET-MAD began 18 scans and 40 guesses with the bonds half made, tried tops in 64 further arrangements of the spectators, and refined the lowest. DFT tried 3 of its lowest paths, and a lower one may exist. Moves between sites, of the spectators too, are taken to be faster than the step.", "known_errors": ["Against 15 barriers of small molecules on Ru, Rh, Ir and NiAl, derived from measurements (three are those of functionals that match molecular beams, one of them RPBE), the mean absolute error was 0.41 eV (46% of the mean size) in rev-vdW-DF2, 0.50 (55%) in r²SCAN+rVV10, 0.35 (39%) in optB88-vdW and 0.16 (18%) in RPBE. On average rev-vdW-DF2 put the 7 from the gas 0.56 eV (77%) too low, the 5 splittings on the surface 0.29 eV (31%) too low and the 3 recombinations 0.28 eV (22%) too high. In rev-vdW-DF2, 29 differences between them of over 0.2 eV (0.87 on average) were 58% off, and 86% had the right sign. So rev-vdW-DF2 missed our pass mark (0.2 eV and 25%, with differences under 50% off and 85% right in sign). RPBE met it. Trends between faces are barely tested. No measured case had a halogen, a precursor or a large ligand, or was on Mo or a silicide.", "In all 26 whole reactions that were checked against tabulated enthalpies (of metal halides, carbonyls and RuO₄), all four methods put the way from the gaseous precursor to the film too far uphill, by a mean 1.6 to 1.9 eV a molecule (47% to 57% of the mean size). Their spread doesn't show this error, and how it's shared among the steps is unknown.", "That check is of clean faces. Among spectators only two values were checked, water's binding among O on Ru and CO's barrier to burning among O on Rh (with 0.44 of a layer, against the measured 0.5), and the mean absolute error was 0.18 eV (20% of the mean size) in rev-vdW-DF2, 0.33 (37%) in r²SCAN+rVV10, 0.18 (21%) in optB88-vdW and 0.27 (30%) in RPBE. These are too few for a pass.", "A lower arrangement may exist. A fragment that is no step's reactant has seldom had such a start.", "Of 161 random states and tops on covered faces, a search twice as long from another seed found one lower by over 0.1 eV for 29 (18%), by 1.12 eV at most, and only a higher one for 25. It found one for 1 of the 2 that had none.", "In 14 random cases with no spin in the narrower cells, VASP's r²SCAN+rVV10 gave the saddles' heights over their two ends within 0.008 eV of this program's on average (1.0% of their mean size), and 0.04 eV at worst."], "outcome": "The top is a saddle that was converged on DFT's forces, with a negative curvature along its mode. DFT relaxations from its two sides gave the structures before and after it. Those could stop at 0.05 eV/Å, so either may be a shelf and no true minimum.", "top_above_the_reactants_eV": {"covered": {"rev-vdW-DF2": 0.7, "r²SCAN+rVV10": 0.85, "optB88-vdW": 0.75, "RPBE": 0.57, "range": "0.28 eV, 39% of their mean size (0.15 eV without RPBE)"}, "clean": {"rev-vdW-DF2": 0.82, "r²SCAN+rVV10": 0.99, "optB88-vdW": 0.85, "RPBE": 0.31}}, "top_above_the_free_molecule_eV": {"covered": {"rev-vdW-DF2": -1.06, "r²SCAN+rVV10": -0.74, "optB88-vdW": -1.27, "RPBE": 1.54, "range": "2.81 eV, 244% of their mean size (0.53 eV without RPBE)", "signs": "differ, but only by RPBE's"}, "clean": {"rev-vdW-DF2": -1.35, "r²SCAN+rVV10": -1.13, "optB88-vdW": -1.44, "RPBE": 1.06}}, "rise_of_the_top_from_the_clean_face_eV": {"rev-vdW-DF2": 0.29, "r²SCAN+rVV10": 0.39, "optB88-vdW": 0.17, "RPBE": 0.48, "range": "0.31 eV, 93% of their mean size (0.22 eV without RPBE)", "signs": "agree"}, "rates": {"about": "By transition-state theory, at kT/h over the highest in free energy of the top and the two sides, with no tunnelling, diffusion or count of equivalent paths. Where two fragments meet, a constant is per site, and is to be multiplied by both coverages. The adsorbate's atoms vibrate harmonically on a rigid slab, with imaginary modes and those under 50 cm⁻¹ raised to that, which understates the entropy of what is loosely bound. They leave out the layer's own vibrations and the entropy of its arrangements. The products apart have no energy here, so no rise to them is counted.", "°C": [200, 300, 400], "forward": {"rev-vdW-DF2_zero_point_change_to_the_top_eV": -0.13, "rev-vdW-DF2_prefactor_over_the_top_at_300_°C_per_s": "8.9e+12", "log10_rate_constant_per_s": {"rev-vdW-DF2": [6.8, 8.0, 8.8], "r²SCAN+rVV10": [5.2, 6.6, 7.6], "optB88-vdW": [6.3, 7.5, 8.4], "RPBE": [8.2, 9.1, 9.8], "range": [3.0, 2.5, 2.2], "range_without_RPBE": [1.6, 1.4, 1.2]}}, "from_the_gas": {"about": "Of an ideal gas that is trapped at every collision, and then either leaves or takes this step, on 15 sites a nm². It assumes a free way to where the path begins, which may be a ready hole in the layer, so the real chance may be orders of magnitude lower.", "collisions_per_site_and_s_at_10_Pa": [4400.0, 4000.0, 3700.0], "log10_chance_per_collision_if_the_way_in_is_free": {"rev-vdW-DF2": [0.0, 0.0, -0.1], "r²SCAN+rVV10": [-0.1, -1.0, -2.0], "optB88-vdW": [0.0, 0.0, 0.0], "RPBE": [-23.8, -21.1, -19.1], "range": [23.8, 21.1, 19.1], "range_without_RPBE": [0.1, 1.0, 2.0]}}}, "in_rev-vdW-DF2": {"apart": {"Co(iPr-dad)2*": "C to 1 Co"}, "along_the_path": {"before": {"eV_against_the_top_on_the_structures_mesh": -0.53, "parting_C41–H42_Å": 1.1, "bonded": "C to 1 Co"}, "top": {"eV_against_the_top_on_the_structures_mesh": 0.0, "parting_C41–H42_Å": 1.7, "bonded": "C to 1 Co and 1 Si; H to 1 Co"}, "after": {"eV_against_the_top_on_the_structures_mesh": -0.16, "parting_C41–H42_Å": 2.3, "bonded": "C to 1 Co and 1 Si; H to 1 Co and 1 Si"}}, "at_the_top": {"bonds_to_the_slab_Å": {"C41–Co(s)": [1.98], "C41–Si(s)": [2.38], "H42–Co(s)": [1.5]}, "own_bonds_Å": {"C2–C6": 1.53, "C6–C8": 1.53, "Co1–N12": 1.85, "C6–N12": 1.48, "N12–C13": 1.34, "C13–C15": 1.4, "Co1–N17": 1.86, "C15–N17": 1.34, "N17–C18": 1.47, "C18–C20": 1.53, "C18–C24": 1.53, "C28–C32": 1.53, "C32–C34": 1.53, "Co1–N38": 1.85, "C32–N38": 1.48, "N38–C39": 1.33, "C39–C41": 1.45, "Co1–N43": 1.89, "C41–N43": 1.36, "N43–C44": 1.47, "C44–C46": 1.52, "C44–C50": 1.53}, "bader_charge_e": -0.18, "bader_charges_e": {"Co1": 0.96, "C2": 0.03, "C6": 0.35, "C8": 0.03, "N12": -1.03, "C13": 0.44, "C15": 0.46, "N17": -1.06, "C18": 0.35, "C20": 0.01, "C24": 0.01, "C28": 0.01, "C32": 0.34, "C34": 0.02, "N38": -1.08, "C39": 0.47, "C41": 0.2, "N43": -1.05, "C44": 0.35, "C46": 0.01, "C50": 0.02}, "work_function_eV": {"the_layer_alone": 4.27, "with_it": 3.52}, "moment_of_the_cell_μB": 0.5, "wavenumbers_cm-1": "612i 40 43 52 58 69 72 73 81 83 88 99 107 114 126 132 143 159 171 188 211 221 234 240 246 246 250 257 262 271 286 306 316 319 337 341 368 387 396 400 410 428 444 458 465 498 509 520 536 576 596 625 635 685 699 728 804 812 822 833 853 857 887 900 901 903 904 912 922 926 934 944 997 1014 1059 1072 1079 1099 1102 1108 1110 1112 1119 1130 1150 1153 1156 1157 1212 1244 1250 1257 1275 1298 1298 1300 1305 1314 1327 1329 1342 1343 1345 1348 1353 1365 1365 1371 1379 1397 1412 1419 1421 1425 1428 1430 1433 1434 1436 1440 1441 1444 1446 1446 1454 1456 1464 1906 2665 2766 2876 2914 2928 2931 2939 2939 2944 2947 2953 2974 2975 2976 2993 2997 2997 3000 3002 3005 3006 3008 3009 3016 3017 3019 3022 3025 3063 3082 3104", "to_the_nearest_spectators_Å": ["H52–H(l) 2.32", "H30–H(l) 2.43", "H26–H(l) 2.50"], "structure_Å": "Co1 0.00 0.00 4.11; C2 0.46 1.81 7.80; H3 1.32 2.27 8.33; H4 -0.19 1.36 8.56; H5 -0.10 2.61 7.30; C6 0.97 0.77 6.80; H7 1.68 1.26 6.12; C8 1.71 -0.38 7.49; H9 1.05 -0.90 8.20; H10 2.57 0.01 8.06; H11 2.07 -1.10 6.76; N12 -0.12 0.27 5.94; C13 -1.16 -0.36 6.53; H14 -1.26 -0.43 7.61; C15 -2.05 -0.94 5.62; H16 -3.00 -1.38 5.90; N17 -1.64 -0.86 4.35; C18 -2.55 -1.14 3.23; H19 -1.91 -1.50 2.40; C20 -3.61 -2.19 3.53; H21 -3.16 -3.12 3.92; H22 -4.15 -2.43 2.60; H23 -4.36 -1.83 4.25; C24 -3.17 0.17 2.75; H25 -3.82 -0.03 1.85; H26 -3.83 0.61 3.52; H27 -2.41 0.91 2.47; C28 -0.11 3.69 3.37; H29 0.19 3.86 2.32; H30 -1.09 3.18 3.37; H31 -0.22 4.67 3.85; C32 0.92 2.84 4.12; H33 0.56 2.73 5.15; C34 2.31 3.48 4.15; H35 3.02 2.83 4.69; H36 2.71 3.64 3.14; H37 2.27 4.46 4.65; N38 0.97 1.47 3.56; C39 1.40 1.34 2.31; H40 1.78 2.19 1.73; C41 1.40 0.00 1.76; H42 2.91 -0.66 1.35; N43 0.83 -0.86 2.64; C44 1.20 -2.28 2.69; H45 1.67 -2.53 1.72; C46 0.04 -3.23 2.88; H47 0.41 -4.27 2.94; H48 -0.67 -3.18 2.02; H49 -0.53 -3.01 3.79; C50 2.27 -2.48 3.78; H51 1.84 -2.27 4.77; H52 2.64 -3.51 3.76; H53 3.12 -1.79 3.62; Si(s) 0.14 0.75 -0.12; Co(s) 2.30 -0.31 0.03; H(l) 2.51 -5.07 2.05; H(l) -2.66 4.71 2.34; H(l) -5.83 1.55 2.35"}}, "notes": ["In RPBE the reactant lies above the free molecule at this structure, so barriers and rates from that state mean little there."], "doubts": ["The barrier to getting through the layer from the gas has no estimate here, and may be what limits this step.", "Some of these results are doubtful; see the notes after them."], "notes_on_the_results": {"doubts": ["Co(iPr-dad)2* has a moment, but r²SCAN+rVV10 would make the whole slab a magnet. So that method ran without spin, and its energy includes rev-vdW-DF2's change with spin, of -0.01 eV.", "Co(iPr-dad)2* had the program's warning on its electronic state: changed order.", "Co(iPr-dad)2* on the clean face has a moment, but r²SCAN+rVV10 would make the whole slab a magnet. So that method ran without spin, and its energy includes rev-vdW-DF2's change with spin, of -0.00 eV.", "The top has a moment, but r²SCAN+rVV10 would make the whole slab a magnet. So that method ran without spin, and its energy includes rev-vdW-DF2's change with spin, of -0.02 eV.", "The clean face's top has a moment, but r²SCAN+rVV10 would make the whole slab a magnet. So that method ran without spin, and its energy includes rev-vdW-DF2's change with spin, of -0.02 eV."]}, "run_times": ["a search for a fragment's layers with the learned potential PET-MAD (224 atoms): 8,632 s on 16 vCPUs (AMD EPYC).", "anneals by molecular dynamics, and relaxations with a learned potential, and not DFT (144 atoms): 130 s on one shared H100.", "relaxations with a learned potential, and not DFT (144 atoms): 1 s on one shared H100.", "rev-vdW-DF2 relaxation of a slab in our DFT code, 4 runs (144 atoms): 135 to 319 s each on 16 vCPUs (Intel Xeon).", "rev-vdW-DF2 single point on a slab in our DFT code, with a search for lower electronic states, 5 runs (144 to 197 atoms): 61 to 4,348 s each on 16 vCPUs (AMD EPYC, Intel Xeon).", "a search for a fragment's poses with the learned potential PET-MAD (181 atoms): 3,180 s on 16 vCPUs (Intel Xeon).", "a search for a step's saddles with the learned potential PET-MAD, 2 runs (181 to 197 atoms): 2,018 to 2,939 s each on 16 vCPUs (Intel Xeon).", "a search for a fragment's poses among spectators with the learned potential PET-MAD (197 atoms): 1,583 s on 16 vCPUs (Intel Xeon).", "rev-vdW-DF2 search for a saddle and its ends in our DFT code, with the learned potential PET-MAD choosing the steps (197 atoms): 10,146 s on 16 vCPUs (AMD EPYC).", "r²SCAN+rVV10 single point on a slab in our DFT code, with a search for lower electronic states, 2 runs (144 to 197 atoms): 293 to 1,139 s each on 16 vCPUs (AMD EPYC, Intel Xeon).", "optB88-vdW single point on a slab in our DFT code, with a search for lower electronic states, 2 runs (144 to 197 atoms): 86 to 3,453 s each on 16 vCPUs (Intel Xeon).", "RPBE single point on a slab in our DFT code, with a search for lower electronic states, 2 runs (144 to 197 atoms): 82 to 1,734 s each on 16 vCPUs (Intel Xeon).", "rev-vdW-DF2 force constants of an adsorbate by finite differences in our DFT code, 9 runs (197 atoms): 1,898 to 8,721 s each on 16 vCPUs (AMD EPYC, Intel Xeon)."]}